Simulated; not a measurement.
{"title": "A matched pair for the selective deposition of Ru: Ru(EtCp)₂, with aniline as the inhibitor, on Ru(0001) and on hydroxylated Si₃N₄", "precursor": "Ru(EtCp)₂ [bis(ethylcyclopentadienyl)ruthenium]", "inhibitor": "aniline", "co-reactant": "H₂ [hydrogen]", "series": ["Selective deposition: Ru(EtCp)₂ [bis(ethylcyclopentadienyl)ruthenium], after each inhibitor, on two surfaces. The first is bare Ru(0001), and the second is β-Si₃N₄(0001) with 6.0 OH and 6.0 NH per nm²", "Selective deposition: Ru(EtCp)₂ [bis(ethylcyclopentadienyl)ruthenium], after aniline, on two surfaces. The first is bare Ru(0001), and the second is each member in turn"], "method": "Plane-wave PAW DFT, on periodic slabs. Learned potentials quenched any glass and proposed the poses and paths, and r²SCAN+rVV10 refined the lowest, so it gives the structures, bond lengths and charges. The other functionals' energies are single points on those structures, with hybrids only where the slab has a gap. A lower pose or path may exist, and only a few sorts of first reaction were searched. On a layer those were up to three sorts at what is left of the surface, and one attack on the inhibitor.", "known_errors": "Such calculations failed our test of whether they predict a measured selectivity. A kinetic rule, which we fixed beforehand, turned their energies into a call of growth on one surface, on the other, or with no selectivity. It was right for 22 of 50 published cases (44%), where always saying “no selectivity” is right for 25. Of the 25 selective cases it got 6 and had 3 backwards, and it called 9 of the other 25 selective. Where all the functionals agreed it was right for 19 of 38. On 24 further cases it got 11, as does that same guess. This tests the slabs, the energies and that rule together, and says nothing of any one energy's accuracy. The simpler comparisons of rates that are given here weren't tested themselves, and neither they nor the methods' agreement should be read as a forecast of whether or where a film grows. Each surface is one small, ideal patch, which is taken to stay as it is. A rate is that of the most reactive site that was found, however scarce, so a face with few such sites can seem as reactive as one with many. Steps, grain boundaries, dirt, later reactions, the precursor's decomposition in the gas and the growth of nuclei are left out, so a ratio of first steps' rates isn't a film's selectivity. This method's transition states missed our check against measurements: r²SCAN+rVV10 put 18 of 19, mostly of small molecules on silicon and metals, lower against the gas than experiments do, and was off by 0.38 eV on average (76% of their mean size, or 3.7 decades in a rate at 250 °C), and rev-vdW-DF2 by 0.30 eV (59%). A second check judged r²SCAN+rVV10's mean errors by pass marks that we fixed beforehand. Its measurements are mostly of small molecules, and its desorptions mostly of weakly bound ones, near 200 K. The 55 free-energy barriers to desorption from metals were 22% off, mostly too high, which passes, but is no better than guessing one value for all (rev-vdW-DF2 was 30% off, mostly too low, and misses). Without Au and Ag r²SCAN+rVV10's error is 32%, which would miss. The 31 on bare oxides and graphite were 18% off, which passes (rev-vdW-DF2 was 29% off, and misses). The 20 prefactors of desorption were 1.5 decades off, mostly too high, which only just passes, but is no better than guessing one value for all. The 16 free-energy barriers to a first reaction on metals were 26% off, mostly too low, which misses (rev-vdW-DF2 was 26% off, mostly too low, and misses). The 14 free-energy barriers to a layer's decomposition on metals were 51% off, mostly too high, which misses, and is no better than guessing one value for all (rev-vdW-DF2 was 50% off, and misses). The worst was four times too high, in a perfect layer that left its fragments no free site, and 3 more layers gave no value. The 10 chances that a precursor reacts at a collision were 4.2 decades off, too high in 8, which misses, and is no better than guessing one value for all (rev-vdW-DF2 was 4.0 decades off, too high in 8, and misses). About half of those references are our estimates from the dose that saturates a face, whereas the calculation is for its best site. The 12 chances that H₂ or CH₄ reacts at a collision with a metal were 1.6 decades off, too high in 12, which passes (rev-vdW-DF2 was 1.0 decades off, too high in 10, and passes). The 43 full layers' densities were 27% off, which misses. On metals the outcome was right for 42 of 43 molecules that react on heating, and 18 of 27 that leave whole, which misses. Another 5 of its slowest cases hadn't ended. No rate was checked for a precursor of Mo, Ru or Hf, on a native oxide, or for any precursor on a layer. The hydroxylated Si₃N₄ slab isn't in its lowest form. The values here count from the slab as it was prepared, unless they say otherwise.", "definitions": "Energies are electronic ones, in eV, with no zero-point term. A binding energy, a top and a reaction energy count from the surface and the molecule apart, and are negative where they lie lower. A reaction's top is its highest saddle, or what stands in for one, and its products may lie higher still. Its barrier is that top above the whole molecule's bound state, as it's given. No barrier was searched between that state and the gas or a path's start, so the desorption barrier is taken as the binding's size. A reaction's values are those of the site where its path was followed, and its product may lie lower at another. A table of the fastest reaction's rates takes each method's own fastest at each temperature. But on a layer each reaction's way in from the gas was followed too, and gives the top where it's the harder step. A layer's loss counts from the intact layer, with any co-reactant apart. It's that of one of the better-held molecules, so a weaker one may go sooner, and the last ones later. A method that has no value for it is given r²SCAN+rVV10's in the fates. Those and the uptakes are a freshly dosed layer's, before any co-reactant. A star marks what is bound to the surface, and ·H a molecule or ligand that has taken up a hydrogen.", "rates": {"about": "Rates are by transition-state theory, from each named method's energies on r²SCAN+rVV10's structures, with a value for each temperature. The spread is the range of the methods' logarithms. rev-vdW-DF2 and optB88-vdW are close kin, so their agreement shows little. Gases are ideal, with their translation, rigid rotation, symmetry number and spin. Calculated vibrations are r²SCAN+rVV10's harmonic ones, of the whole molecule and of the surface's light atoms that it engages. A small imaginary one counts as real, and any under 50 cm⁻¹ is raised to that. Estimated vibrations come from a rule of ours, which turns a gas's rigid motions into soft vibrations and is fitted to calculated ones, so their prefactors are only typical ones. On 919 calculated states, most of them outside that fit, it misses the free energy's thermal part by 12% on average (about 13-fold in a rate at 280 °C), and by far more with bulky ligands, so it's shifted to match a like calculated state where there is one. For a bulky precursor that is bonded or reacting on an insulator's layer, that shift instead comes from fits of ours to how tightly its structure is held, made on about 4,000 calculated states. With each face left out in turn, they miss those states' thermal part by 5% on average (about threefold in a rate at 250 °C). They're less sure in the most crowded states, and at a top that is no saddle. On a conductor's layer the same fits are used, and are less sure, since they were made on insulators. They're corrected there by half of their mean miss on the clean face, for that precursor or else for others. Every site is taken to cover 0.2 nm², to match the calculated one, to ignore its neighbours and to trap each molecule that strikes it while it's empty. Desorption follows from that by detailed balance. “At once” marks a constant over kT/h, about 10¹³ s⁻¹, where this theory fails and no spread is given. A reaction's rate is how fast an unreacted site is converted for good, if that were its only reaction. A product can fall back until its by-product leaves, or until a further step uses it up, which is assumed to take a second. Only the time that a site spends unreacted is counted, so a rate can exceed that step's. A layer's group that leaves as a molecule counts as lost only once it's in the gas. An H atom that splits off an arriving molecule on a metal is assumed not to return. The rate includes the wait for a molecule, so it can't exceed the collisions, and methods that all reach that limit may still differ on the barrier. Tunnelling, other conformers and a weakly bound molecule's free gliding are left out, so the spread isn't the whole error. These are single steps on an ideal face, and not rates of growth.", "celsius": [150, 250, 350], "pressures_Pa": {"precursor": 10, "inhibitor": 100, "co-reactant": 100}}, "surfaces": {"Ru(0001)": {"is": "bare Ru(0001)", "work_function_eV": {"r²SCAN+rVV10": 5.15}}, "hydroxylated Si₃N₄": {"is": "β-Si₃N₄(0001) with 6.0 OH and 6.0 NH per nm²", "note": "The crystal's own narrow channels run straight through the slab, to its held back. Its lowest empty level lies at its back.", "slab's_band_edges_from_the_vacuum_eV": {"r²SCAN+rVV10": {"highest_filled": -6.61, "lowest_empty": -1.92}, "HSE06-D3(BJ)": {"highest_filled": -7.25, "lowest_empty": -2.17}}}}, "precursor_on_the_clean_surfaces": {"Ru(0001)": {"cell": "1.01 nm², 64 atoms before the gas, 3×3 k-points and 510 eV", "doubts": ["Some of these results are doubtful; see the notes after them."], "whole_molecule": {"shortest_distances_Å": {"its Ru to the face's Ru": 2.56, "its C to the face's Ru": 2.14}, "its_most_stretched_bond": "Ru–C, by 114%", "bader_charge_of_the_bound_molecule_e": -0.38, "binding_energy_eV": {"r²SCAN+rVV10": -3.15, "rev-vdW-DF2": -2.7, "optB88-vdW": -2.62, "spread": "0.53 eV (17%)"}, "vibrations": "calculated", "desorption": {"log10_prefactor_per_second_at_250_C": 18.1, "log10_rate_constant_per_second": {"r²SCAN+rVV10": [-20.3, -13.0, -8.0], "rev-vdW-DF2": [-15.0, -8.6, -4.3], "optB88-vdW": [-14.0, -7.9, -3.7], "spread": [6.3, 5.1, 4.3]}}}, "fastest_reaction_by_r²SCAN+rVV10_at_250_C": {"equation": "Ru(EtCp)₂ → C₁₄H₁₇Ru* + H*, by C–H scission", "doubts": ["Its top is the highest structure on the lowest way through all that DFT's search calculated, and may be no true saddle.", "Some of these results are doubtful; see the notes after them."], "sort": "scission of one of its C–H bonds", "lengths_at_its_top_Å": {"C–H, parting": 1.44}, "bader_charge_of_the_gas's_atoms_at_its_end_e": -0.59, "barrier_eV": {"r²SCAN+rVV10": 0.21, "rev-vdW-DF2": 0.18, "optB88-vdW": 0.22, "spread": "0.04 eV (19%)"}, "reaction_energy_eV": {"r²SCAN+rVV10": -3.94, "rev-vdW-DF2": -3.44, "optB88-vdW": -3.31, "spread": "0.63 eV (16%)"}, "vibrations": "calculated", "log10_prefactor_per_second_at_250_C": 13.0, "notes_on_the_results": {"doubts": ["An approximate top stands in for its transition state, so its rate is rough.", "On its path the molecule comes near its periodic image, so the values include that contact."]}}, "log10_rate_of_the_fastest_reaction_per_site_per_second": {"r²SCAN+rVV10": [4.2, 4.1, 4.1], "rev-vdW-DF2": [4.2, 4.1, 4.1], "optB88-vdW": [4.2, 4.1, 4.1], "spread": [0.0, 0.0, 0.0]}, "other_reactions": [{"equation": "Ru(EtCp)₂ → Ru(EtCp)* + EtCp*", "no_result": "DFT followed it, but its top, its product or its rate was unsound, so its values are left out. As calculated it wasn't clearly faster than those that are given, though it might be."}], "notes_on_the_results": {"doubts": ["The bound molecule comes within 2.3 Å of its periodic image, so its energy includes that contact.", "The bound molecule has a bond far longer than in the gas (Ru–C, by 114%), so it's only loosely called whole. Its binding, and the barriers that count from it, are those of a molecule that has already opened or partly come apart."]}}}, "inhibitor_on_the_clean_surfaces": {"Ru(0001)": {"cell": "1.01 nm², 64 atoms before the gas, 3×3 k-points and 510 eV", "whole_molecule": {"shortest_distances_Å": {"its C to the face's Ru": 2.15, "its N to the face's Ru": 2.21}, "its_most_stretched_bond": "C–C, by 4%", "bader_charge_of_the_bound_molecule_e": -0.29, "binding_energy_eV": {"r²SCAN+rVV10": -3.48, "rev-vdW-DF2": -3.03, "optB88-vdW": -2.75, "spread": "0.73 eV (21%)"}, "vibrations": "calculated", "desorption": {"log10_prefactor_per_second_at_250_C": 19.0, "log10_rate_constant_per_second": {"r²SCAN+rVV10": [-22.2, -14.3, -8.9], "rev-vdW-DF2": [-16.8, -10.0, -5.3], "optB88-vdW": [-13.5, -7.2, -3.0], "spread": [8.7, 7.1, 5.9]}}}, "fastest_reaction_by_r²SCAN+rVV10_at_250_C": {"equation": "aniline → NHPh* + H*, by N–H scission", "doubts": ["Some of these results are doubtful; see the notes after them."], "sort": "scission of its N–H bond", "lengths_at_its_top_Å": {"N–H, parting": 1.45}, "bader_charge_of_the_gas's_atoms_at_its_end_e": -1.01, "barrier_eV": {"r²SCAN+rVV10": 0.95, "rev-vdW-DF2": 0.91, "optB88-vdW": 0.94, "spread": "0.04 eV (4%)"}, "top_eV": {"r²SCAN+rVV10": -2.53, "rev-vdW-DF2": -2.12, "optB88-vdW": -1.8, "spread": "0.73 eV (29%)"}, "reaction_energy_eV": {"r²SCAN+rVV10": -3.47, "rev-vdW-DF2": -3.03, "optB88-vdW": -2.73, "spread": "0.74 eV (21%)"}, "vibrations": "calculated and estimated", "log10_prefactor_per_second_at_250_C": 13.3, "notes_on_the_results": {"doubts": ["By r²SCAN+rVV10 at 250 °C its H could return within a second, so its rate holds only if that H is carried off.", "Its reaction energy is that of a lower form of the product, to which no way was calculated."]}}, "log10_rate_of_the_fastest_reaction_per_site_per_second": {"r²SCAN+rVV10": [4.1, 5.3, 5.3], "rev-vdW-DF2": [4.6, 5.3, 5.3], "optB88-vdW": [4.2, 5.3, 5.3], "spread": [0.5, 0.0, 0.0]}, "other_reactions": [{"equation": "aniline → C₆H₆N* + H*, by C–H scission", "r²SCAN+rVV10": {"top_eV": -2.55, "reaction_energy_eV": -3.14}}]}, "hydroxylated Si₃N₄": {"cell": "1.50 nm², 150 atoms before the gas, 1×1 k-points and 540 eV", "whole_molecule": {"shortest_distances_Å": {"its H to the face's O": 2.05}, "bader_charge_of_the_bound_molecule_e": 0.04, "binding_energy_eV": {"r²SCAN+rVV10": -0.78, "rev-vdW-DF2": -0.7, "optB88-vdW": -0.86, "HSE06-D3(BJ)": -0.83, "ωB97M-V": -0.8, "spread": "0.16 eV (21%)"}, "vibrations": "calculated", "desorption": {"log10_prefactor_per_second_at_250_C": 17.1, "log10_rate_constant_per_second": {"r²SCAN+rVV10": [9.1, 10.7, 11.7], "rev-vdW-DF2": [10.1, 11.5, 12.4], "optB88-vdW": [8.2, 9.9, 11.1], "HSE06-D3(BJ)": [8.5, 10.2, 11.3], "ωB97M-V": [8.9, 10.5, 11.5], "spread": [1.9, 1.6, 1.3]}}}, "fastest_reaction_by_r²SCAN+rVV10_at_250_C": {"equation": "OH* + aniline → NHPh* + H₂O", "sort": "condensation of its N–H with the face's O–H group", "lengths_at_its_top_Å": {"N–H, parting": 1.06, "Si–O, parting": 2.49, "H–O, forming": 1.53, "Si–N, forming": 2.0}, "barrier_eV": {"r²SCAN+rVV10": 2.6, "rev-vdW-DF2": 2.48, "optB88-vdW": 2.51, "HSE06-D3(BJ)": 2.64, "ωB97M-V": 2.62, "spread": "0.16 eV (6%)"}, "top_eV": {"r²SCAN+rVV10": 1.82, "rev-vdW-DF2": 1.78, "optB88-vdW": 1.65, "HSE06-D3(BJ)": 1.81, "ωB97M-V": 1.82, "spread": "0.17 eV (9%)"}, "reaction_energy_with_the_by_product_in_the_gas_eV": {"r²SCAN+rVV10": 0.86, "rev-vdW-DF2": 0.87, "optB88-vdW": 0.75, "HSE06-D3(BJ)": 0.7, "ωB97M-V": 0.66, "spread": "0.21 eV (24%)"}, "the_same_with_the_product_settled_to_a_lower_form_which_the_rates_do_not_use_eV": {"r²SCAN+rVV10": 0.45, "rev-vdW-DF2": 0.44, "optB88-vdW": 0.33, "HSE06-D3(BJ)": 0.28, "ωB97M-V": 0.3, "spread": "0.17 eV (38%)"}, "desorption_barrier_of_the_by_product_eV": {"r²SCAN+rVV10": 0.53, "rev-vdW-DF2": 0.45, "optB88-vdW": 0.51, "HSE06-D3(BJ)": 0.46, "ωB97M-V": 0.47, "spread": "0.08 eV (15%)"}, "vibrations": "calculated", "log10_prefactor_per_second_at_250_C": 11.7}, "log10_rate_of_the_fastest_reaction_per_site_per_second": {"r²SCAN+rVV10": [-22.4, -18.2, -15.3], "rev-vdW-DF2": [-21.9, -17.7, -14.9], "optB88-vdW": [-20.4, -16.6, -13.9], "HSE06-D3(BJ)": [-22.2, -18.0, -15.2], "ωB97M-V": [-22.4, -18.2, -15.3], "spread": [2.0, 1.6, 1.4]}, "other_reactions": [{"equation": "aniline → NHPh* + H*, by N–H scission, opening one of the face's Si–N bonds", "r²SCAN+rVV10": {"top_eV": 2.03, "reaction_energy_eV": 1.03}, "notes_on_the_results": {"doubts": ["At 250 °C its product mostly falls back."]}}]}}, "inhibitor_layers": {"Ru(0001)": {"form": "a layer of C₆H₆N from aniline, held by N–Ru and C–Ru bonds (aniline → C₆H₆N* + ½ H₂)", "molecules_in_the_cell": 3, "molecules_per_nm2": 1.9, "height_Å": 2.6, "bonds_to_the_face": {"N–Ru": {"for_each_molecule": 1.0, "mean_Å": 2.14}, "C–Ru": {"for_each_molecule": 4.7, "mean_Å": 2.28}}, "share_of_the_face_hidden_from_above": 0.74, "widest_opening_from_above_Å": 3.6, "widest_opening_with_one_missing_Å": 6.8, "energy_of_adding_the_first_eV": {"r²SCAN+rVV10": -2.85, "rev-vdW-DF2": -2.47, "optB88-vdW": -2.26, "spread": "0.59 eV (21%)"}, "loss_by_H₂": {"equation": "C₆H₆N* + H₂ → aniline + H*", "doubts": ["Some of these results are doubtful; see the notes after them."], "top_eV": {"rev-vdW-DF2": -0.07, "optB88-vdW": 0.04}, "note": "In r²SCAN+rVV10 its top is crossed far faster than this, and the rate is set by the escape of what leaves.", "reaction_energy_with_the_by_product_adsorbed_eV": {"rev-vdW-DF2": -0.86, "optB88-vdW": -0.77}, "reaction_energy_with_the_by_product_in_the_gas_eV": {"r²SCAN+rVV10": 1.84, "rev-vdW-DF2": 1.58, "optB88-vdW": 1.45, "spread": "0.39 eV (21%)"}, "vibrations": "calculated", "log10_rate_per_molecule_per_second": {"r²SCAN+rVV10": [-14.5, -9.3, -6.3], "rev-vdW-DF2": [-10.7, -6.8, -4.2], "optB88-vdW": [-9.2, -5.6, -3.2], "spread": [5.3, 3.7, 3.1]}, "notes_on_the_results": {"doubts": ["The layer is crowded, in that its weakest molecule gains 0.5 eV less than a lone one in r²SCAN+rVV10. Any one molecule's loss can relieve that, so a fast loss may only thin the layer."]}}}, "hydroxylated Si₃N₄": {"no_layer": "No layer was built, since by r²SCAN+rVV10 the whole molecule leaves within a second even at 100 °C, and no reaction that was found would leave a lasting product within an hour at 1 kPa and up to 400 °C."}}, "precursor_on_a_full_layer": {"Ru(0001)": {"not_searched": ["No further reaction was searched, since in the learned potential the precursor reacts freely with the face itself."], "whole_molecule": {"shortest_distances_Å": {"its H to the face's Ru": 2.76}, "height_of_its_Ru_above_the_undisturbed_layer's_highest_heavy_atom_Å": 3.2, "bader_charge_of_the_bound_molecule_e": -0.05, "binding_energy_eV": {"r²SCAN+rVV10": -1.04, "rev-vdW-DF2": -0.87, "optB88-vdW": -1.16, "spread": "0.29 eV (28%)"}, "vibrations": "estimated", "desorption": {"log10_prefactor_per_second_at_250_C": 18.2, "log10_rate_constant_per_second": {"r²SCAN+rVV10": [7.2, 9.3, 10.8], "rev-vdW-DF2": [9.2, 11.0, 12.1], "optB88-vdW": [5.8, 8.2, 9.8], "spread": [3.4, 2.8, 2.3]}}}, "fastest_reaction_by_r²SCAN+rVV10_at_250_C": {"equation": "Ru(EtCp)₂ → C₁₄H₁₇Ru* + H*, by C–H scission", "doubts": ["Some of these results are doubtful; see the notes after them."], "sort": "scission of one of its C–H bonds", "lengths_at_its_top_Å": {"C–H, parting": 1.45}, "barrier_eV": {"r²SCAN+rVV10": 0.27, "rev-vdW-DF2": 0.42, "optB88-vdW": 0.59, "spread": "0.32 eV (119%)"}, "top_eV": {"r²SCAN+rVV10": -0.77, "rev-vdW-DF2": -0.44, "optB88-vdW": -0.57, "spread": "0.33 eV (43%)"}, "reaction_energy_eV": {"r²SCAN+rVV10": -1.58, "rev-vdW-DF2": -1.19, "optB88-vdW": -1.29, "spread": "0.39 eV (25%)"}, "vibrations": "estimated", "log10_prefactor_per_second_at_250_C": 12.8, "notes_on_the_results": {"doubts": ["By r²SCAN+rVV10 at 250 °C its H could return within a second, so its rate holds only if that H is carried off."]}}, "log10_rate_of_the_fastest_reaction_per_site_per_second": {"r²SCAN+rVV10": [4.2, 4.1, 4.1], "rev-vdW-DF2": [4.1, 3.7, 3.0], "optB88-vdW": [4.2, 4.1, 3.8], "spread": [0.1, 0.4, 1.1]}}}, "precursor_on_a_layer_with_one_molecule_missing": {"Ru(0001)": {"not_searched": ["No further reaction was searched, since in the learned potential the precursor reacts freely with the face itself."], "whole_molecule": {"shortest_distances_Å": {"its C to the face's Ru": 2.17, "its Ru to the face's Ru": 2.52}, "height_of_its_Ru_above_the_undisturbed_layer's_highest_heavy_atom_Å": 0.0, "bader_charge_of_the_bound_molecule_e": -0.59, "binding_energy_eV": {"r²SCAN+rVV10": -1.99, "rev-vdW-DF2": -1.62, "optB88-vdW": -1.64, "spread": "0.37 eV (19%)"}, "vibrations": "estimated", "desorption": {"log10_prefactor_per_second_at_250_C": 19.0, "log10_rate_constant_per_second": {"r²SCAN+rVV10": [-4.4, 0.1, 3.1], "rev-vdW-DF2": [0.0, 3.7, 6.1], "optB88-vdW": [-0.2, 3.5, 6.0], "spread": [4.4, 3.6, 3.0]}}}, "fastest_reaction_by_r²SCAN+rVV10_at_250_C": {"equation": "Ru(EtCp)₂ → C₁₄H₁₇Ru* + H*, by C–H scission", "sort": "scission of one of its C–H bonds", "lengths_at_its_top_Å": {"C–H, parting": 1.45}, "barrier_eV": {"r²SCAN+rVV10": 0.37, "rev-vdW-DF2": 0.4, "optB88-vdW": 0.53, "spread": "0.16 eV (43%)"}, "top_eV": {"r²SCAN+rVV10": -1.63, "rev-vdW-DF2": -1.22, "optB88-vdW": -1.11, "spread": "0.52 eV (32%)"}, "reaction_energy_eV": {"r²SCAN+rVV10": -2.4, "rev-vdW-DF2": -1.94, "optB88-vdW": -1.83, "spread": "0.57 eV (24%)"}, "vibrations": "estimated", "log10_prefactor_per_second_at_250_C": 12.6}, "log10_rate_of_the_fastest_reaction_per_site_per_second": {"r²SCAN+rVV10": [4.2, 4.1, 4.1], "rev-vdW-DF2": [4.2, 4.1, 4.1], "optB88-vdW": [4.2, 4.1, 4.1], "spread": [0.0, 0.0, 0.0]}}}, "comparison": {"about": "These are calculated steps on ideal slabs, and no forecast of whether or where a film grows, even where the methods agree. A rule that we built on such steps called 22 of 50 published cases of selective deposition rightly (44%), where always saying “no selectivity” gets 25. What follows comes from the same states as the rates above. The precursor's uptake is how often an empty site gains it for at least a second. Where the bound molecule stays that long, every collision is assumed to count, less any that a calculated saddle before that state turns back. Otherwise it's the collisions times the chance of its likeliest reaction that leaves its central atom there. It has a range where a product can fall back or carry that atom off, or where the whole molecule, if it ignored its neighbours, would fill most sites but leaves within a second, as the further step that uses that state up takes a second or no time. Where r²SCAN+rVV10 has a by-product leave within that second, its calculated exit is the further step, and gives no range. By our own criterion the inhibitor stays where a lone molecule takes the layer's form within 100 s at 100 Pa, and then can't return to the gas within a second. A form that loses an H to a metal, or an acidic one to a bare metallic nitride's N or a metal's adsorbed O (whose hop to the metal is assumed), stays instead unless it's over 0.2 eV uphill in free energy, with that H adsorbed or gone as H₂ at 0.1 Pa, and always where we lack the H's energy. The layer is then taken to be complete, unless heat removes one of its molecules, or takes one over the top of a scission on a metal (other than a β hydrogen's), within a second, which may only thin it, and the precursor then has no rate. Nor has it where a form that wouldn't last crosses such a top, or loses one of two fragments other than H, sooner than it returns to the gas. Otherwise, where no form stays the surface is taken to be clean, though a few molecules may still break there, and where only another form does, whose layer wasn't calculated, the precursor has no rate. A layer is full by our own cut-off on what a further molecule gains, and a missing molecule's site is as it was before the inhibitor came. Further bonds, cross-links and reactions of a molecule's leftover ligands are left out, and only a few sorts of loss were searched. A form that has given off a by-product is assumed not to return, though on a hydroxylated oxide it might, by taking a neighbouring OH's proton.", "the_inhibitor's_fate": {"Ru(0001)": {"note": "These leave out its decomposition, which has no calculated rate.", "r²SCAN+rVV10": ["stays unless it decomposes", "stays unless it decomposes", "stays unless it decomposes"], "rev-vdW-DF2": ["stays unless it decomposes", "stays unless it decomposes", "stays unless it decomposes"], "optB88-vdW": ["stays unless it decomposes", "stays unless it decomposes", "stays unless it decomposes"]}, "hydroxylated Si₃N₄": {"r²SCAN+rVV10": ["reacts too slowly to stay", "reacts too slowly to stay", "reacts too slowly to stay"], "rev-vdW-DF2": ["reacts too slowly to stay", "reacts too slowly to stay", "reacts too slowly to stay"], "optB88-vdW": ["reacts too slowly to stay", "reacts too slowly to stay", "reacts too slowly to stay"], "HSE06-D3(BJ)": ["reacts too slowly to stay", "reacts too slowly to stay", "reacts too slowly to stay"], "ωB97M-V": ["reacts too slowly to stay", "reacts too slowly to stay", "reacts too slowly to stay"]}}, "log10_of_the_precursor's_uptake_on_Ru(0001)_over_that_on_hydroxylated Si₃N₄": {"without the inhibitor": {"r²SCAN+rVV10": [23.1, 18.5, 15.3], "rev-vdW-DF2": [22.0, 17.6, 14.6], "optB88-vdW": [19.1, 15.2, 12.5], "spread": [4.0, 3.3, 2.8]}}, "at_250_C": {"the inhibitor": "By r²SCAN+rVV10, on Ru(0001) the inhibitor stays unless it decomposes, and on hydroxylated Si₃N₄ it reacts too slowly to stay. On Ru(0001) one more molecule would still lower the free energy, by about 0.2 eV, so a real layer may be denser, and may block better. On Ru(0001) no rate is given for the layer's loss by heat. The film's own surface is like Ru(0001), so in this model further doses of the inhibitor would fare on the film as they do there.", "without the inhibitor": "By r²SCAN+rVV10, on Ru(0001) the precursor binds by 3.2 eV and stays, and is assumed to be taken up at every collision, which is an upper limit, as any barrier on its way in is left out. On Ru(0001) its bound state already has a bond far longer than in the gas, and so is partly reacted. On hydroxylated Si₃N₄ the precursor is taken up by reacting (O–H* + Ru(EtCp)₂ → O–Ru(EtCp)* + EtCpH), at under 10^-10 s⁻¹. On hydroxylated Si₃N₄ that reaction may have an easier way than the one that is given, so the rate may be too low. Its calculated uptake is at least tenfold faster on Ru(0001) by all 3 methods."}}}